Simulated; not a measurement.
{"formula": "SrCaSb4", "space_group": "Pm", "property": "orbital make-up of the electronic states", "method": {"name": "r²SCAN+rVV10, with Löwdin's projections of the states", "program": "our DFT code", "known_error": "In our tests on 61 crystals, our DFT code and VASP agreed within 0.05 eV on a centre and 1 point on a share nine times in ten, but another choice of orbitals often changes a share by 10 to 60% of itself, and typically moves a centre by 0.1 eV, or by 0.3 for an early metal's d and 0.7 for a metal's p."}, "notes": ["Our DFT code projects the states on free atoms' orbitals, made orthogonal by Löwdin's method, and our own script averages over energy, so counts and shares are approximate.", "A shell's centre is the mean energy of the middle 80% of its filled states, over all its element's atoms, and its marks are the means around their 10% and 90% points. Its count includes its share of the bonds, so a formally empty shell has one too.", "Energies are from the Fermi level, and states are counted down to −17 eV. A shell may have gaps between its marks, so its centre is a mean and needn't be a level. Weight in a distant band can pull a mark far out, and the centre too.", "Densities of states are of both spins, and are converged to about 5%, except beside narrow peaks and in dips. Those at the Fermi level are averaged over about 0.1 eV, so beside a steep edge they take in its tail.", "The rest of the states lies in shells that aren't named, such as most elements' outer s, or in no orbital, as between the atoms. Most metals' empty p shells aren't projected on, so their neighbours' counts and shares take in part of that weight.", "The empty d shells of Sr and Ca are projected on for the shares, and not for the counts.", "The d shells of Sr and Ca are wide enough to take in part of the neighbours' states, so their weight at the Fermi level can be too high.", "These states are calculated without spin–orbit coupling, which would split Sb 5p."], "structure": {"cell": {"a": 4.805, "b": 4.25, "c": 9.224, "beta": 105.08}, "sites": [["Sr", "1a", 0, 0, 0], ["Ca", "1b", 0.1331, 0.5, 0.4299], ["Sb", "1a", 0.3661, 0, 0.7243], ["Sb", "1a", 0.597, 0, 0.3413], ["Sb", "1b", 0.5558, 0.5, 0.1175], ["Sb", "1b", 0.7552, 0.5, 0.6875]], "relaxed_in": "r²SCAN+rVV10", "starting_structure": "a calculated one from the Open Quantum Materials Database"}, "values": {"filled_shells": {"Sb 5s": {"electrons_per_atom": 1.8, "centre_eV": -9.56, "lower_mark_eV": -11.6, "upper_mark_eV": -5.4}, "Sb 5p": {"electrons_per_atom": 3.8, "centre_eV": -2.96, "lower_mark_eV": -6.1, "upper_mark_eV": -1.1}}, "states_at_the_fermi_level_per_eV_per_atom": 0.13, "mean_states_per_eV_per_atom_in_ranges_from_the_fermi_level": {"−1.5 to 0 eV": 0.32, "−0.3 to 0 eV": 0.13, "0 to 0.3 eV": 0.19, "0 to 1.5 eV": 0.55}, "shares_at_the_fermi_level_percent": {"Sb 5p": 67, "Ca 3d": 10, "Sb 5s": 9, "Sr 4d": 8, "the rest": 6}, "states_at_the_fermi_level_per_eV_per_atom_of_its_element": {"Sr 4d": 0.067, "Ca 3d": 0.079, "Sb 5s": 0.017, "Sb 5p": 0.13}}, "ground_state": {"method": "r²SCAN+rVV10", "program": "our DFT code", "energy_above_hull_meV_per_atom": 3, "magnetic_order": "none"}, "notes_on_the_results": {"notes": ["Within 1.5 eV of the Fermi level the density of states, per eV and atom and averaged over about 0.1 eV, is highest (0.71) at +1.35 eV. Within 1.5 eV of the Fermi level it is lowest (0.097) at −0.05 eV."]}, "run_times": {"this_property": ["Our DFT code, r²SCAN+rVV10 single point with density of states, 2 runs (6 atoms, 256 k-points, 1,792-point k-mesh for the density of states): 48 s each on 16 vCPUs (AMD EPYC).", "Of these, the runs added for the analysis of the shells (methods run: r²SCAN+rVV10) used 13 vCPU-minutes.", "Of these, the runs added for the analysis of the Fermi level (methods run: r²SCAN+rVV10) used 13 vCPU-minutes.", "A calculation may also rest on runs that weren't added for it."]}}